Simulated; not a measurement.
{"formula": "Sc4Pt5Ag", "space_group": "P4/mmm", "property": "relaxed structure and formation energy", "method": {"name": "r²SCAN", "program": "our DFT code", "known_error": "On alloys and other crystals with few anions or none in our tests, it missed measured formation enthalpies by 0.05 eV per atom and volumes by 1.5% on average. Its competing phases and elements may have used any of our builds. Put on one zero, their energies agreed within 0.13 meV per atom in nine of ten, but about one magnetic run in fifty ended in another state."}, "notes": ["A learned potential took the relaxation's first steps, and DFT finished it. No distortion of lower symmetry was looked for, except any that an order of spins or orbitals brings, so the crystal may be unstable against one.", "The values with spin–orbit coupling rest on a further run, with no atom moved. All the others leave it out. In our tests on six compounds, our DFT code and VASP differed by 0.01 eV per atom on average in the coupling's effect on the formation energy.", "The hull is built from a list of measured and predicted phases of these elements, in the same method. Most of those were relaxed by a learned potential and then loosely by DFT, which in a few left the potential's cell as it was.", "In our tests the cohesive energies of 22 transition metals missed by 0.4 eV per atom on average, and a compound carries its elements' errors in proportion.", "The states at the Fermi level are averaged over about 0.1 eV.", "A label such as Sc1 counts that element's sites, in the structure's order.", "The formation energy is relative to hcp Sc (ferromagnetic in r²SCAN, unlike the real metal; the moments lower that metal by about 40 meV per Sc atom), fcc Pt and fcc Ag.", "Our list of phases has no other structure of this formula, so none was compared."], "values": {"formation_energy_eV_per_atom": -1.124, "energy_above_hull_meV_per_atom": 33, "cohesive_energy_eV_per_atom": 5.86, "band_gap_eV": 0.0, "states_at_fermi_level_per_eV_per_atom": 0.35, "unenhanced_sommerfeld_coefficient_mJ_per_K2_per_mol_of_atoms": 0.82, "density_g_per_cm3": 12.14, "volume_Å3_per_atom": 17.27, "magnetic_order": "none", "formation_energy_with_spin_orbit_eV_per_atom": -1.094, "band_gap_with_spin_orbit_eV": 0.0, "states_at_fermi_level_with_spin_orbit_per_eV_per_atom": 0.36, "dimensions_of_bonding": 3, "is_polar": false, "nearest_neighbours_Å": {"Sc–Pt": 2.74, "Sc–Ag": 2.81}, "neighbours": {"Sc1": "8 Pt (4 at 2.82 and 4 at 2.86 Å) and 6 Sc (1 at 3.08, 1 at 3.11 and 4 at 3.40 Å)", "Sc2": "8 Pt (4 at 2.74 and 4 at 2.91 Å), 1 Ag at 2.81 Å and 5 Sc (1 at 3.11 and 4 at 3.40 Å)", "Pt1": "8 Sc at 2.86 Å and 2 Pt at 3.01 Å", "Pt2": "8 Sc (4 at 2.82 and 4 at 2.91 Å) and 2 Pt at 2.95 and 3.01 Å", "Pt3": "4 Sc at 2.74 Å, 4 Ag at 2.84 Å and 2 Pt at 2.95 and 3.00 Å", "Ag": "2 Sc at 2.81 Å and 8 Pt at 2.84 Å"}, "shortest_distances_of_other_pairs_Å": {"Ag–Ag": 3.4}, "lowest_mixture_of_other_formulas": [{"formula": "ScPt", "space_group": "Cmcm", "share_of_atoms": 0.6, "formation_energy_eV_per_atom": -1.32, "structure_is_from": "OQMD"}, {"formula": "ScPt2", "space_group": "I4_1/amd", "share_of_atoms": 0.3, "formation_energy_eV_per_atom": -1.218, "structure_is_from": "Alexandria"}, {"formula": "Ag", "share_of_atoms": 0.1}], "energy_above_that_mixture_meV_per_atom": 33}, "structure": {"cell": {"a": 3.403, "c": 14.919}, "sites": [["Sc", "2g", 0, 0, 0.1034], ["Sc", "2g", 0, 0, 0.3116], ["Pt", "1c", 0.5, 0.5, 0], ["Pt", "2h", 0.5, 0.5, 0.202], ["Pt", "2h", 0.5, 0.5, 0.3994], ["Ag", "1b", 0, 0, 0.5]], "relaxed_in": "r²SCAN", "before_relaxation": {"source": "a calculated one from the Alexandria database", "space_group": "P4/mmm", "cell": {"a": 3.317, "c": 16.064}, "sites": [["Sc", "2g", 0, 0, 0.1035], ["Sc", "2g", 0, 0, 0.3109], ["Pt", "1c", 0.5, 0.5, 0], ["Pt", "2h", 0.5, 0.5, 0.204], ["Pt", "2h", 0.5, 0.5, 0.3979], ["Ag", "1b", 0, 0, 0.5]]}}, "notes_on_the_results": {"notes": ["The ScPt in the mixture lies 15 meV per atom below a measured form, which is in space group Pm-3m (COD 1523662).", "No lower state came from starting with parallel spins."]}, "run_times": {"relaxation_and_ground_state": ["The learned potential PET-MAD, first guess at the structure, which DFT may not use (10 atoms): 11 s on 4 vCPUs (Intel Xeon).", "Our DFT code, r²SCAN single point, 5 runs (10 atoms): from 8 s (200 k-points, light settings) to 16 s (512 k-points) on 4 vCPUs (AMD EPYC), summing to 63 s.", "Our DFT code, r²SCAN relaxation (10 atoms, 256 k-points, 6 steps): 12 s on 16 vCPUs (AMD EPYC).", "Our DFT code, r²SCAN single point with band energies (10 atoms, 256 k-points, bands at 141 k-points): 10 s on 16 vCPUs (AMD EPYC).", "Our DFT code, r²SCAN single point with density of states (10 atoms, 98 k-points, 784-point k-mesh for the density of states): 16 s on 4 vCPUs (AMD EPYC).", "Our DFT code, r²SCAN+SOC single point with density of states (10 atoms, 98 k-points, 784-point k-mesh for the density of states): 24 s on 16 vCPUs (AMD EPYC).", "Together these used 18 vCPU-minutes."]}}